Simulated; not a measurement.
{"title": "HCl breaking its H–Cl bond, on bare Ti(0001)", "sort": "an etchant's dissociation", "process": "chemical etching, by neutral molecules or atoms in a vacuum, with no ions, light or solvent", "equation": "the surface + HCl(g) → Cl (on 3 Ti) + H (on 3 Ti)", "notation": "A star marks an atom that is bound to the rest of the solid, a dot a dangling bond, and (g) one molecule or atom in the gas.", "surface": "bare Ti(0001).", "molecules": ["HCl, hydrogen chloride"], "series": [{"series": "A molecule breaks one of its bonds on a bare surface (the surface: bare Ti(0001))", "what_changes": "the etchant", "here": "HCl"}, {"series": "A molecule breaks one of its bonds on a bare surface (the etchant: HCl)", "what_changes": "the surface and its site", "here": "bare Ti(0001)"}], "method": {"slab": "The slab was cut from the bulk crystal, with 4 atomic layers. The lowest 2 are held at the bulk's places. For this record DFT relaxed all but the 32 held atoms of the slab's 64 (Ti₆₄), in a periodic cell of 11.71 by 11.71 Å at 120° (1.19 nm²) that is 25 Å high.", "dft": "Plane-wave PAW DFT, with a cutoff of 510 eV (around which the plane waves fade out), a 3×3 mesh of k-points centred on Γ, Gaussian smearing of 0.2 eV and a dipole correction. Each gas is one molecule in a box, at the same cutoff. Structures were converged on r²SCAN+rVV10's own forces, to 0.03 eV/Å unless a doubt says otherwise, by our optimiser, in which a learned potential only chooses the next point. Each energy is then a single point with a search for lower electronic states, magnetic ones included. That search keeps the metal's magnetic order.", "search": "Paths were searched with the potential PET-MAD (PET-MAD-S 1.6, learned from r²SCAN without spin), with D3(BJ) added. From 1 choice of reacting atoms it relaxed 80 poses with the bonds half made, tried to climb from 10 of them to saddles, and drove the bonds from 10 other starts, and found 10 paths, repeats included. One of the lowest paths was then tried in DFT. A lower path, or another reaction altogether, may exist. Any barrier between the gas and the path's start wasn't searched for in DFT. Beside those counts, a second search from 30 new starts, with another learned potential, offered DFT no further path. The lowest product was sought from poses of the whole gas, and then by 337 relaxations in another learned potential, with the fragments set down at random sites or as in like cases' products. DFT relaxed 3 of the forms that those searches gave. The times that are listed leave out those searches' runs on the potentials.", "zero_point_terms": "They are harmonic, from the vibrations of 4 atoms at and around the reacting bonds, with all the others held."}, "known_errors": ["This sort of step hasn't been checked against measurements. Where 17 saddles from the same search were set against experiments, mostly for small molecules on silicon and metals, r²SCAN+rVV10's energy from the gas was off by 0.38 eV on average (70% of their mean size), and too low in 16. In a related check of 14 measured bonds of H, O, Cl and I atoms to metals, r²SCAN+rVV10 overbound by a mean 12% (28% in the four with a halogen), where RPBE erred by 5%.", "In a random 44 steps with a whole barrier, a harder search from another seed moved that by a mean 0.04 eV (3%), and lowered no highest saddle by over 0.05 eV, but in two it found only a barrier 0.3 or 0.5 eV (5 or 48%) higher. Of eight with a partial or stray path, it lowered one by 1.05 eV (75% of those barriers' mean). Of 11 with no barrier, it gave a saddle in one. ", "Energies are electronic ones, extrapolated to no smearing, with no zero-point, thermal or entropy terms and no spin–orbit coupling. They hold for this slab and coverage, and the slab's size wasn't varied for this case."], "reacting_bonds": {"mechanism_searched": "One H–Cl bond parts. The halves were drawn towards open atoms of the surface, but are free to end anywhere, or to part further.", "site_and_mechanism": "with Cl drawn to Ti and H to Ti", "bonds_to_break": ["Cl65–H66"], "pairs_that_the_search_drew_together": ["Ti49–Cl65", "Ti50–H66"]}, "outcome": "No barrier was found along this path. DFT followed it downhill to the reacted state. It starts 0.18 eV below the reactants apart, with the gas's nearest atom 3.3 Å from one of the surface's.", "values": [{"quantity": "barrier from the path's start to its end", "definition": "No saddle was found, in r²SCAN+rVV10. The other methods didn't test that.", "eV": {"r²SCAN+rVV10": 0.0}}, {"quantity": "reaction energy", "definition": "The energy of the path's end less that of the reactants apart. It's negative where the step releases energy. The product is the minimum in which this path ends, and may not be the lowest.", "eV": {"r²SCAN+rVV10": -4.15, "rev-vdW-DF2": -3.97, "RPBE": -3.34}, "zero_point_term_to_add_eV": {"r²SCAN+rVV10": 0.04}}], "notes": ["A separate search over sites and conformers found no product of this equation alone that lies more than 0.05 eV below this path's.", "rev-vdW-DF2's values are less sure, since the program warned of the surface before the step and the path's end (unconfirmed state).", "In rev-vdW-DF2 the atoms' moments differ much from r²SCAN+rVV10's in the surface before the step and the path's end.", "In RPBE the atoms' moments differ much from r²SCAN+rVV10's in the surface before the step and the path's end."], "states": {"about": "All of these are r²SCAN+rVV10's, unless a key names another method. An atom's number is its place in the cell, and a bonded neighbour is any atom within about 1.3 times the sum of the covalent radii, which at a saddle can be a mere contact. Energies count from the surface before the step, with any arriving gas far away. Stiff vibrations are the harmonic ones above 1300 cm⁻¹, of the atoms around the reacting bonds alone. Bader's charges are left out where their basins were doubtful, and on a slab with covalent bonds between like atoms, where their signs can mislead. Löwdin's are on another scale, and are too positive by the electrons that their orbitals miss, as their mean shows. Atoms' moments are Hirshfeld's. Where a molecule has no bound empty level, its LUMO is a state of its box. A d band's centre is taken from 10 eV below the Fermi level to 5 eV above. The dipole is the whole cell's, and is positive where its positive end is on top.", "in_order": [{"state": "the surface before the step", "is": "a minimum", "bonded_neighbours_Å": {"Ti49": "9 Ti at 2.77 to 2.93", "Ti50": "9 Ti at 2.77 to 2.93"}, "loewdin_charges_e": {"Ti49": 0.2, "Ti50": 0.2, "mean of all atoms": 0.18}, "moments_muB": {"cell": 0.58, "Ti49": -1.5, "Ti50": -1.5}, "work_function_eV": 4.06, "d_band_centres_from_the_fermi_level_eV": {"Ti49": 1.01, "Ti50": 1.01}, "cell's_moment_by_method_muB": {"r²SCAN+rVV10": 0.6, "rev-vdW-DF2": 13.9, "RPBE": 1.9}, "dipole_e_Å": 0.01}, {"state": "the arriving gas", "is": "a molecule of HCl", "lengths_Å": {"Cl65–H66": 1.28}, "stiff_vibrations_per_cm": [2972], "bonded_neighbours_Å": {"Cl65": "H66 1.28", "H66": "Cl65 1.28"}, "bader_charges_e": {"Cl65": -0.29, "H66": 0.29}, "loewdin_charges_e": {"Cl65": -0.19, "H66": 0.28, "mean of all atoms": 0.05}, "homo_lumo_gap_eV": {"r²SCAN+rVV10": 7.77}}, {"state": "the path's start", "is": "no minimum, but the point from which DFT's free relaxation began, as the potential's search placed it", "energy_eV": -0.18, "lengths_Å": {"Cl65–H66": 1.29, "Ti49–Cl65": 4.18, "Ti50–H66": 3.39}}, {"state": "the path's end", "is": "a minimum", "energy_eV": -4.15, "lengths_Å": {"Cl65–H66": 3.13, "Ti49–Cl65": 2.51, "Ti50–H66": 1.98}, "bonded_neighbours_Å": {"Ti49": "H66 1.97, Cl65 2.51, 9 Ti at 2.81 to 3.01", "Ti50": "H66 1.98, 9 Ti at 2.76 to 2.98", "Cl65": "Ti64 2.48, Ti61 2.50, Ti49 2.51", "H66": "Ti54 1.96, Ti49 1.97, Ti50 1.98"}, "loewdin_charges_e": {"Ti49": 0.36, "Ti50": 0.28, "Cl65": -0.32, "H66": -0.34, "mean of all atoms": 0.17}, "moments_muB": {"cell": 2.77, "Ti49": -0.99, "Ti50": -1.14, "Cl65": -0.13, "H66": -0.05}, "work_function_eV": 4.08, "dipole_e_Å": -0.01, "other_bonds_since_the_reactants": "Ti49–H66, Ti54–H66, Ti61–Cl65 and Ti64–Cl65 formed"}]}, "structures": {"about": "Positions in Å of the reacting groups and the atoms that hold them, with the vacuum along +z. The minima and saddles are r²SCAN+rVV10's. The slab is periodic in its plane, so two bonded atoms may be printed a cell apart.", "the path's start": "Ti49 1.46 0.84 12.99; Ti50 0.00 3.38 12.97; Ti54 2.92 3.38 12.99; Ti61 -1.46 0.84 12.98; Ti64 0.00 -1.70 12.98; Cl65 0.70 1.51 17.05; H66 0.99 2.16 15.97", "the path's end": "Ti49 1.48 0.89 13.07; Ti50 0.03 3.40 12.97; Ti54 2.91 3.37 12.99; Ti61 -1.51 0.86 13.02; Ti64 0.01 -1.73 13.03; Cl65 -0.04 -0.03 14.84; H66 1.47 2.59 14.06"}, "notes_on_the_results": {"doubts": ["This slab's lowest state is magnetic in r²SCAN+rVV10, and more weakly so in RPBE, which wasn't checked against a measurement."]}, "run_times": ["search for the step's paths with the learned potential PET-MAD and D3(BJ) (66 atoms): 271 s on 16 vCPUs (AMD EPYC).", "starts for a second search with the learned potential PET-MAD and D3(BJ) (66 atoms): 166 s on 8 vCPUs (AMD EPYC).", "searches for saddles and their ends with a learned potential, and not DFT (66 atoms): 10 s on one shared H100.", "r²SCAN+rVV10 relaxation, with the learned potential PET-MAD choosing the steps, 4 runs (64 to 66 atoms): 344 to 597 s each on 32 vCPUs (AMD EPYC 9755, Intel Xeon, Intel Xeon 6975P-C).", "r²SCAN+rVV10 single point, with a search for lower electronic states, 6 runs (64 to 66 atoms): 280 to 1,011 s each on 32 vCPUs (AMD EPYC 9755, Intel Xeon, Intel Xeon 6975P-C).", "r²SCAN+rVV10 relaxation of a molecule in the DFT code, with the learned potential PET-MAD choosing the steps (2 atoms): 11 s on 8 vCPUs (AMD EPYC).", "r²SCAN+rVV10 single point of a molecule in the DFT code, with a search for lower electronic states (2 atoms): 14 s on 8 vCPUs (AMD EPYC).", "r²SCAN+rVV10 search for saddles and their ends in the DFT code, with the learned potential PET-MAD choosing the steps (66 atoms): 2,129 s on 32 vCPUs (Intel Xeon).", "rev-vdW-DF2 single point of a molecule in the DFT code, with a search for lower electronic states (2 atoms): 8 s on 8 vCPUs (AMD EPYC).", "RPBE single point of a molecule in the DFT code, with a search for lower electronic states (2 atoms): 5 s on 8 vCPUs (AMD EPYC).", "rev-vdW-DF2 single point, with a search for lower electronic states, 2 runs (64 to 66 atoms): 445 to 789 s each on 32 vCPUs (Intel Xeon).", "RPBE single point, with a search for lower electronic states, 2 runs (64 to 66 atoms): 172 to 200 s each on 32 vCPUs (AMD EPYC, Intel Xeon).", "r²SCAN+rVV10 force constants by finite differences in the DFT code, 2 runs (64 to 66 atoms): 613 to 2,104 s each on 32 vCPUs (Intel Xeon).", "r²SCAN+rVV10 force constants by finite differences in the DFT code (2 atoms): 21 s on 8 vCPUs (AMD EPYC)."]}